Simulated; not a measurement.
{"formula": "Co3O4", "space_group": "Fd-3m", "property": "relaxed structure and ground state", "method": {"name": "r²SCAN+D4", "program": "dft", "in_general": "The crystal is relaxed with density functional theory in a plane-wave PAW code, using r²SCAN+D4, with spin. That is r²SCAN, a meta-GGA functional, with the D4 correction for dispersion forces. DFT starts from a learned potential's guess (PET-MAD or PET-OMat) where that lies near the starting structure, and from the starting structure too where the guess goes far. A few collinear magnetic orders are tried wherever a moment survives, and the relaxation keeps the starting symmetry unless such an order lowers it. All this is at 0 K, for perfectly ordered crystals, without zero-point energy, spin–orbit coupling or a Hubbard U. D4 adds an attraction between pairs of atoms, whose strength goes by their elements, their numbers of neighbours and their estimated charges, and a term for triples. For many elements the pairs' strength can change abruptly with the number of neighbours, which put steps of up to 40 meV per atom in the energies of their measured crystals as we scaled the cells. Such steps turned up with Be, Na, Mg, K, Ca, Cr, Mn, Fe, Co, Ni, Rb, Sr, Tc, Ru, Pd, In, Sn, Cs, Ba, Eu, Re, Os, Tl and Pb, though seldom with some of them. Smaller ones, of up to about 7 meV per atom, also turned up with some of the other elements, most often Mo and W."}, "notes": ["The dispersion term of r²SCAN+D4 can change abruptly with an atom's number of neighbours. As we scaled measured crystals' cells, this put steps of up to 9 meV per atom in the energies of some with Co. We didn't check this crystal or its elements' references for such a step. One could make its cell and energy wrong."], "values": {"volume_Å3_per_atom": 9.24, "density_g_per_cm3": 6.18, "formation_energy_eV_per_atom": -1.399, "band_gap_eV": 1.27, "least_direct_gap_eV": 1.31, "magnetic_order": "antiferromagnetic", "net_spin_moment_μB_per_formula_unit": 0.0, "largest_atomic_spin_moment_μB": 2.34}, "structure": {"origin_choice": 2, "cell": {"a": 8.028}, "sites": [["Co", "8a", 0.125, 0.125, 0.125], ["Co", "16d", 0.5, 0.5, 0.5], ["O", "32e", 0.2632, 0.2632, 0.2632]], "relaxed_in": "r²SCAN+D4", "starting_structure": "a measured one from the Crystallography Open Database", "before_relaxation": {"space_group": "Fd-3m", "origin_choice": 2, "cell": {"a": 8.082}, "sites": [["Co", "8a", 0.125, 0.125, 0.125], ["Co", "16d", 0.5, 0.5, 0.5], ["O", "32e", 0.2627, 0.2627, 0.2627]]}}, "measured": ["Measured at 301 K: a = 8.082 Å (Physics and Chemistry of Minerals 17, 168, 1990; COD 9005887). The relaxed volume is 2.0% smaller. In the measured cell, the relaxed fractional coordinates put every atom within 0.01 Å of its measured place."], "notes_on_the_results": {"notes": ["Relaxed Co₃O₄: space group Fd-3m, 14 atoms in the primitive cell, 9.24 Å³ per atom, 6.18 g/cm³", "Neighbours: Co1 has 4 O at 1.92 Å [CoO₄ tetrahedron]. Co2 has 6 O at 1.91 Å [CoO₆ octahedron, angles 83 to 97°]. O has 4 Co (3 at 1.91 and 1 at 1.92 Å). The shortest Co–Co distance is 2.84 Å.", "Formation energy: −1.399 eV per atom, from ferromagnetic fcc Co (space group Fm-3m; r²SCAN+D4 puts this form 26 meV per atom lower than hcp Co) and O₂ molecules.", "Magnetism: antiferromagnetic, with no net moment. Spins are opposed in 3/4 of the Co1–Co1 pairs at 3.48 Å. The spins form (111) layers 1.2 to 3.5 Å apart, two up and two down. The moments within atomic spheres, whose radii are about 0.4 of each atom's shortest bond and so grow with it, are Co1 ±2.34, O ±0.06 μB.", "This is the lowest state found from 11 collinear starts. On the structure relaxed from parallel spins, rougher runs with fewer k-points give the states these energies in meV per magnetic atom, by the share of Co1–Co1 pairs that are opposed: this order (3/4 at 3.48 Å), −21; all at 3.48 Å, −17.3; half at 3.48 Å, −16.1; 1/4 at 3.48 Å, −0.8; parallel, 0. With the full k-points, and relaxed only where that promised a gain, this state lies 22 meV per magnetic atom below parallel spins. Relaxing this order promised next to no gain, so its structure is the one to which the parallel start relaxed. The list leaves out the state without moments, which lies at +2026. The atoms that count as magnetic here are 1/3 of the Co.", "Band gap (r²SCAN+D4): 1.27 eV, indirect. The least direct gap is 1.31 eV. That is in the zone of the magnetic cell, which is twice as large as the crystal's primitive cell and folds its bands."]}, "run_times": {"this_calculation": ["r²SCAN+D4 single point, 14 runs: from 4 s (14 atoms, 4×4×4 k-mesh, light settings) to 70 s (14 atoms, 5×5×5 k-mesh, spin-polarised, light settings) on 4 vCPUs, summing to 5.6 min.", "r²SCAN+D4 single point (28 atoms, 256 k-points, spin-polarised): 43 s on 16 vCPUs (AMD EPYC).", "r²SCAN+D4 relaxation (14 atoms, 4×4×4 k-mesh, spin-polarised, 5 steps): 39 s on 4 vCPUs (Intel Xeon).", "r²SCAN+D4 single point with band energies, 3 runs (28 atoms, 256 k-points, spin-polarised): from 71 s (bands at 29 k-points) to 82 s (bands at 62 k-points) on 16 vCPUs (Intel Xeon), summing to 3.8 min.", "Together these used 98 vCPU-minutes."]}}